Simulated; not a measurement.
{"formula": "Gd2B3C2", "space_group": "Cmmm", "property": "Bader charges", "method": {"name": "r²SCAN, with Bader's analysis of the density", "program": "our DFT code", "known_error": "In our tests on over 100 crystals, our DFT code's and VASP's mean charges of an element differed by 0.01 e in the median, and by about 0.3 e at most, in perchlorates, where our DFT code's match a calculation with all the electrons."}, "notes": ["Sites are numbered by element in the order of the structure's list, and are given only where an element's atoms differ by 0.05 e or more.", "A Bader charge is not an oxidation state: in a salt it's usually smaller, and in an alloy it also counts how the atoms share the space.", "Our own script averages the atoms' charges, and gives any maximum of the density on a bond between two like atoms of a non-metal or metalloid to those atoms.", "Electrons between the atoms, as in an electride, count as an atom's unless the density has a maximum there.", "The remaining notes are on the crystal's structure and ground state.", "r²SCAN can choose the wrong magnetic order in a metal."], "values": {"mean_charges_e": {"Gd": 1.61, "B": 0.68, "C": -2.63}, "charges_of_unlike_sites_e": {"B1": 1.74, "B2": 0.15}, "mean_basin_volumes_Å3": {"Gd": 16.3, "B": 7.4, "C": 16.2}}, "structure": {"cell": {"a": 3.431, "b": 13.664, "c": 3.719}, "sites": [["Gd", "4i", 0, 0.1342, 0], ["B", "2c", 0.5, 0, 0.5], ["B", "4j", 0, 0.2828, 0.5], ["C", "4j", 0, 0.395, 0.5]], "relaxed_in": "r²SCAN", "starting_structure": "a calculated one from the Materials Project"}, "ground_state": {"method": "r²SCAN", "program": "our DFT code", "energy_above_hull_meV_per_atom": 0, "magnetic_order": "antiferromagnetic"}, "run_times": {"this_property": ["Our DFT code, r²SCAN single point with Bader charges (14 atoms, 540 k-points, spin-polarised): 33 s on 16 vCPUs (AMD EPYC)."]}}